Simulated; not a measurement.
{"series": "Ions by the loss of Me from AlMeₙ(AsH3), in the gas", "what_changes": "the number of Me ligands, n", "about": "These values are gathered from the members' own records, and the series may have further members that aren't given here. A pair of members is compared in the methods that have both. The methods disagree on it if two put it in opposite orders, each by more than any stated margin, and it's otherwise too close to tell if one is within that margin. Signs are counted likewise. A percentage is null where the mean size is within the margin. Agreement between methods doesn't show that they're right.", "quantities": [{"quantity": "the threshold at 0 K of dissociative attachment, with the electron on what is lost, in eV"}, {"quantity": "the threshold at 0 K of dissociative ionisation, in eV", "methods_and_checks": ["A threshold is the least energy that an electron has to bring for the parts at rest, with no barrier or resonance calculated, and a negative one means that the step gives out energy. Single points in PySCF, in a triple-zeta basis with diffuse functions (quadruple zeta for CCSD(T)), on ωB97X-D3(BJ) structures, with a shared spin–orbit shift and, unless the value is vertical, zero-point energy. A member may never have been made. Each ion has the lowest form that any start reached. Other isomers weren't searched for, and may lie lower. The check that follows covers only the members that are marked as within it. On 16 measured thresholds of dissociative ionisation (of halomethanes, three hydrides and three carbonyls), ωB97M-V is off by a mean of 0.25 eV (2.1%), which passes the limit of 3% that was set beforehand, as do its trends."], "members": [{"member": "e⁻ + AlMe(AsH3) → Al(AsH3)⁺ + CH3 + 2 e⁻", "ωB97M-V": 8.22, "PBE0-D3(BJ)": 8.28, "r²SCAN-D4": 8.23, "B2GP-PLYP-D3(BJ)": 8.18, "CCSD(T)": 8.34}, {"member": "e⁻ + AlMe2(AsH3) → AlMe(AsH3)⁺ + CH3 + 2 e⁻", "ωB97M-V": 8.77, "PBE0-D3(BJ)": 8.8, "r²SCAN-D4": 8.74, "B2GP-PLYP-D3(BJ)": 8.69, "CCSD(T)": 8.86}, {"member": "e⁻ + AlMe3(AsH3) → AlMe2(AsH3)⁺ + CH3 + 2 e⁻", "ωB97M-V": 8.83, "PBE0-D3(BJ)": 8.73, "r²SCAN-D4": 8.65, "B2GP-PLYP-D3(BJ)": 8.72, "CCSD(T)": 8.84}], "agreement": {"margin": 0.05, "all methods": {"on_each_member's_sign": {"agree": 3, "disagree": 0}, "on_each_pair's_order": {"disagree": 1}}, "PBE0-D3(BJ) against ωB97M-V": {"on_each_member's_sign": {"agree": 3, "disagree": 0}, "on_each_pair's_order": {"disagree": 1}, "mean_difference": -0.00333, "mean_absolute_difference_as_percent_of_the_mean_size": 0.7, "mean_absolute_difference_in_changes_between_members_as_percent_of_their_mean_size": 26.2}, "r²SCAN-D4 against ωB97M-V": {"on_each_member's_sign": {"agree": 3, "disagree": 0}, "on_each_pair's_order": {"disagree": 1}, "mean_difference": -0.0667, "mean_absolute_difference_as_percent_of_the_mean_size": 0.9, "mean_absolute_difference_in_changes_between_members_as_percent_of_their_mean_size": 31.1}, "B2GP-PLYP-D3(BJ) against ωB97M-V": {"on_each_member's_sign": {"agree": 3, "disagree": 0}, "on_each_pair's_order": {"disagree": 0, "too_close_to_tell": 1}, "mean_difference": -0.0767, "mean_absolute_difference_as_percent_of_the_mean_size": 0.9, "mean_absolute_difference_in_changes_between_members_as_percent_of_their_mean_size": 11.5}, "CCSD(T) against ωB97M-V": {"on_each_member's_sign": {"agree": 3, "disagree": 0}, "on_each_pair's_order": {"disagree": 0, "too_close_to_tell": 1}, "mean_difference": 0.0733, "mean_absolute_difference_as_percent_of_the_mean_size": 0.9, "mean_absolute_difference_in_changes_between_members_as_percent_of_their_mean_size": 18.0}}}, {"quantity": "the threshold at 0 K of dissociative attachment, with the electron on what remains, in eV"}]}